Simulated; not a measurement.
{"formula": "CoNi5", "space_group": "C2/m", "property": "surface energy and work function", "of": {"face": "(0 0 1)", "terminations": ["Ni, with Ni at 0.80 Å, Ni at 1.60 Å and Co at 2.39 Å beneath it as cut", "Ni, with Ni at 0.80 Å and Co at 1.59 Å beneath it as cut"]}, "method": {"name": "r²SCAN on a slab", "program": "dft", "known_error": "In our r²SCAN tests on four faces of Fe and Ni, work functions were 0.25 to 1.0 eV too low, and Fe's mean surface energy matched measurement; other magnets' are untested."}, "notes": ["The slab was started in the crystal's magnetic order, and no other was tried at the face.", "The surface stress is rough: in our test on one face of a metal, it went from 0.8 to 1.9 N/m with the mesh and the thickness.", "The moments are sizes, for each element's outermost atoms, however deep those lie. Each is within a sphere whose radius is about 0.4 of its atom's shortest bond, so a change in that bond at the face changes the value by that alone.", "The cut breaks 60.5 Ni–Ni (2.45 to 2.48 Å) and 7.6 Co–Ni (2.45 Å) bonds per nm², for the two new faces together.", "The slab's two sides differ, so its energy and stress are their means, and any pair of numbers is in the order of the terminations.", "The slab is bare and stoichiometric. A learned potential (PET-OMat) chose its cut and starting positions, from which r²SCAN relaxed it, with its middle held. A reconstruction may have been missed, and no other thickness was tried.", "The remaining notes are on the crystal's structure and ground state.", "r²SCAN puts the magnetic metals Cr, Fe and Co too low in energy beside many of their compounds, so one that has been made can seem unstable, most of all where that element is among its competing phases.", "r²SCAN can give a metal moments that are too large, or that the real one lacks, and can choose the wrong order."], "values": {"mean_surface_energy_J_per_m2": 2.49, "work_function_eV": [4.51, 4.51], "mean_tensile_surface_stress_averaged_over_directions_N_per_m": 2.1, "outer_atoms_move_out_from_slab_middle_A": [{"Ni": -0.12}, {"Ni": -0.11}], "moment_within_spheres_of_topmost_atoms_μB": [{"Ni": 0.88, "Co": 2.03}, {"Ni": 0.89, "Co": 2.02}], "their_moment_within_spheres_in_the_crystal_μB": [{"Ni": 0.82, "Co": 1.99}, {"Ni": 0.77, "Co": 1.99}]}, "structure": {"cell": {"a": 10.784, "b": 2.454, "c": 4.908, "beta": 103.1}, "sites": [["Co", "2a", 0, 0, 0], ["Ni", "2c", 0, 0, 0.5], ["Ni", "4i", 0.3332, 0, 0.1663], ["Ni", "4i", 0.3346, 0, 0.6666]], "relaxed_in": "r²SCAN", "starting_structure": "a calculated one from the Alexandria database", "slab": {"atoms": 18, "thickness_A": 14.3, "surface_cell": {"a": 2.45, "b": 5.53, "gamma": 77.2}}}, "ground_state": {"method": "r²SCAN", "program": "dft", "energy_above_hull_meV_per_atom": 9, "magnetic_order": "ferromagnetic"}, "notes_on_the_results": {"notes": ["Another cut of this face gives 2.49 J/m²."]}, "run_times": {"this_property": ["The learned potential PET-OMat, first guess at the structure, which DFT may not use (6 atoms): 6 s on 4 vCPUs (Intel Xeon).", "The learned potential PET-OMat, screening and relaxations of candidate slabs, 4 runs (at most 96 atoms): from 20 s (1 face) to 2.0 min (14 faces) on 16 vCPUs (AMD EPYC), summing to 3.8 min.", "r²SCAN relaxation in a fixed cell, 4 runs (spin-polarised, cell with vacuum, 4 steps): from 26 s (12 atoms, 120 k-points) to 2.9 min (18 atoms, 105 k-points) on 16 vCPUs (AMD EPYC), summing to 7.0 min.", "r²SCAN single point, 8 runs (spin-polarised): from 44 s (12 atoms, 276 k-points, cell with vacuum) to 3.3 min (36 atoms, 138 k-points, cell with vacuum) on 16 vCPUs (AMD EPYC), summing to 14 min.", "Together these used 6.5 vCPU-hours.", "These runs were for 4 cuts of its faces together."]}}